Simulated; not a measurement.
{"what": "The passage of one Sr atom through monolayer GaS with one S vacancy in the upper face.", "series": ["Metals through monolayer GaS with one S vacancy in the upper face (the metal changes)", "Sr through openings in monolayer GaS (the opening changes)", "Sr through sheets with one chalcogen vacancy in the upper face (the sheet changes)"], "method": "Plane-wave PAW DFT in our DFT code, with a smooth cutoff about 360 eV, Gaussian smearing of 0.01 eV, a dipole correction and a search for lower electronic states at each minimum and top. Structures, and every value that names no other method, are from r²SCAN+rVV10 on Γ alone, at its own lattice constant. The values of HSE06+rVV10, rev-vdW-DF2, RPBE are single points at those structures, and not their own minima or saddles. HSE06's rVV10 has our DFT code's own fitted damping. RPBE has no dispersion. Each value under energies includes the change that r²SCAN+rVV10 gave on a Γ-centred 3×3 k-mesh. The periodic cell is neutral, with one guest, and the sheet free-standing, with no substrate, metal film or field. Energies are static, with no zero-point or thermal terms, and with collinear spin and no spin–orbit coupling.", "search": "The learned potential PET-MAD-S 1.6 proposed the structures: it dropped the atom on up to ten spots of each face (or of one, where they're alike) and put it at 16 random places in the sheet, all within 2.7 Å of the defect's middle, and relaxed 9 ways through, of which 3 had their minima relaxed in DFT. The minima and tops given here were then relaxed in r²SCAN+rVV10, with every atom free and the cell fixed, the tops by a climbing elastic band. The atom was also dropped into the widest channel in r²SCAN+rVV10 itself. The path is the lowest over all those hops, which may be joined through copies by symmetry. Hops that looked far lower than the highest weren't climbed. No path was tried on which the atom stays behind in place of one of the sheet's, so a lower route may exist.", "lab_check": "The barriers are unchecked, as we found no measured one for a metal's passage through a known opening. Against related measurements, mostly on supported sheets or bulk crystals, r²SCAN+rVV10 missed two of our marks. Taking a top under the free atom's energy plus 0.3 eV as passable, it gave 4 of 5 reported outcomes (3 of them inferred with DFT's help), but not the only one that was blocked, Au at bilayer silica. For K on graphene it gave a binding 46% (0.46 eV) stronger, and a height just over 7% lower, than those on graphite, against marks of 25% and 7%. It met our marks on 6 bond lengths in graphene's holes (1.2% off on average; 4 are EXAFS fits of N-doped carbon powders) and on adatoms' sites and magnetism (5 of 6 right, but not Co's site).", "known_errors": "The search can miss a lower path or minimum. A second one, with other random starts and twice the effort, moved 5 of 58 random cases' barriers by over 0.1 eV: one down by 0.4 eV (53%), and four up by 8 to 14%. Another learned potential led DFT to a barrier over 0.1 eV lower in 2 of 27 (by 4 to 5%), and to such a deeper minimum in 1 of 28 (by 7% of its binding). Cells about twice as large moved 10 barriers by 0.05 eV on average (1.5% of their mean, but 45% of the smallest), and their binding energies by up to 7%, though the cases that depend most on the k-mesh weren't among them. In 4 cases VASP, on the same structures, differed by up to 0.02 eV in the barrier (at most 8%) and up to 0.13 eV in the binding energy (29% of that one).", "definitions": "A minimum counts if the guest has pulled none of the sheet's atoms from its place and lies within 3.5 Å of the defect's axis, or else only where no other was found. A landing is the lowest such one that an atom dropped from that side relaxed into, which can lie within the sheet, or at which the proposed paths stopped at over 2.8 Å from the middle on that side, if the way from there has the same top. A barrier is the path's top over that landing, so it leaves out the energy to get away again afterwards. The binding energy is the free atom's and the empty sheet's, less that of the deepest minimum that counts, which needn't lie on the path. A height is over the sheet's middle plane, as that lies about the atom. The solid metal is fcc Sr. An atom is out of its place if it has lost over half of its bonds or, except at a landing, if the guest has taken its site. Such exchanges weren't searched for, and can lie much deeper.", "empty_sheet": {"cell": "Ga32S31", "unstrained_lattice_constant_A": 3.577, "faces_are_alike": false, "widest_straight_channel_radius_to_the_nuclei_A": 1.96, "cell_moment_muB": {"r²SCAN+rVV10": 0.0, "HSE06+rVV10": 0.0, "rev-vdW-DF2": 0.0, "RPBE": 0.0}, "highest_filled_and_lowest_empty_level_from_the_upper_vacuum_eV": {"r²SCAN+rVV10": [-6.12, -4.05], "HSE06+rVV10": [-6.36, -3.89]}, "about": "This is the lowest form that was found from starts near the plain cut. One whose atoms have hopped to other sites could be lower.", "largest_move_as_the_opening_relaxed_A": 0.27}, "free_atom_moment_muB": {"r²SCAN+rVV10": 0.0, "HSE06+rVV10": 0.0, "rev-vdW-DF2": 0.0, "RPBE": 0.0}, "energies": {"barrier_from_above_eV": {"r²SCAN+rVV10": 2.35, "HSE06+rVV10": 2.25, "rev-vdW-DF2": 1.81, "RPBE": 2.04}, "barrier_from_below_eV": {"r²SCAN+rVV10": 2.11, "HSE06+rVV10": 2.03, "rev-vdW-DF2": 1.78, "RPBE": 1.89}, "binding_energy_eV": {"r²SCAN+rVV10": 3.09, "HSE06+rVV10": 2.83, "rev-vdW-DF2": 2.51, "RPBE": 2.04}, "top_over_the_free_atom_eV": {"r²SCAN+rVV10": -0.75, "HSE06+rVV10": -0.58, "rev-vdW-DF2": -0.7, "RPBE": 0.0}, "deepest_minimum_over_the_solid_metal_eV": {"r²SCAN+rVV10": -1.12}, "top_over_the_solid_metal_eV": {"r²SCAN+rVV10": 1.23}, "deepest_minimum_over_an_adatom_on_the_perfect_sheet_eV": {"r²SCAN+rVV10": -1.42, "HSE06+rVV10": -1.39, "rev-vdW-DF2": -1.13, "RPBE": -1.19}, "top_over_an_adatom_on_the_perfect_sheet_eV": {"r²SCAN+rVV10": 0.93, "HSE06+rVV10": 0.86, "rev-vdW-DF2": 0.68, "RPBE": 0.85}}, "agreement": {"barrier_from_above": "The 4 functionals span 0.54 eV (23% of r²SCAN+rVV10's value), and agree on the sign.", "binding_energy": "The 4 functionals span 1.05 eV (34% of r²SCAN+rVV10's value), and agree on the sign.", "top_over_the_free_atom": "The 4 functionals span 0.75 eV (100% of r²SCAN+rVV10's value), and agree on the sign."}, "rates": {"about": "log₁₀ of the passages a second of an atom at the upper landing, by Arrhenius's law with an assumed, and not calculated, attempt frequency of 10¹³ per second. It leaves out getting away on the far side, and the atom's leaving by easier ways.", "at_100_C": {"r²SCAN+rVV10": -18.7, "HSE06+rVV10": -17.4, "rev-vdW-DF2": -11.4, "RPBE": -14.6, "spread_in_decades": 7.3}, "at_400_C": {"r²SCAN+rVV10": -4.6, "HSE06+rVV10": -3.8, "rev-vdW-DF2": -0.6, "RPBE": -2.3, "spread_in_decades": 4.0}}, "landing_from_above": {"height_A": 3.74, "nearest_neighbours_A": {"S": [2.72, 3.16, 3.19], "Ga": [3.02, 3.29]}, "guest_hirshfeld_moment_muB": 0.0, "guest_bader_charge_e": 1.53, "sheet_bonds_opened": ["Ga–S from 2.37 to 3.87 Å"], "sheet_bonds_made": ["Ga–Ga from 3.12 to 2.59 Å", "Ga–Ga from 3.12 to 2.44 Å"], "largest_move_of_a_sheet_atom_A": 0.95, "cell_moment_muB": {"r²SCAN+rVV10": 0.0, "HSE06+rVV10": 0.0, "rev-vdW-DF2": 0.0, "RPBE": 0.0}, "highest_filled_and_lowest_empty_level_from_the_upper_vacuum_eV": {"r²SCAN+rVV10": [-4.21, -2.73], "HSE06+rVV10": [-4.46, -2.71]}}, "landing_from_below": {"height_A": -4.15, "nearest_neighbours_A": {"S": [2.75, 2.78, 2.8]}, "guest_hirshfeld_moment_muB": 0.0, "guest_bader_charge_e": 1.57, "sheet_bonds_opened": ["Ga–S from 2.37 to 3.07 Å"], "sheet_bonds_made": ["Ga–Ga from 3.12 to 2.52 Å", "Ga–Ga from 3.12 to 2.47 Å"], "largest_move_of_a_sheet_atom_A": 0.8, "cell_moment_muB": {"r²SCAN+rVV10": 0.0, "HSE06+rVV10": 0.0, "rev-vdW-DF2": 0.0, "RPBE": 0.0}, "highest_filled_and_lowest_empty_level_from_the_upper_vacuum_eV": {"r²SCAN+rVV10": [-5.35, -3.91], "HSE06+rVV10": [-5.57, -4.1]}}, "top_of_the_path": {"height_A": 0.28, "nearest_neighbours_A": {"Ga": [2.79, 3.13, 3.13, 3.35, 3.35], "S": [2.89, 3.02, 3.02]}, "guest_hirshfeld_moment_muB": 0.0, "guest_bader_charge_e": 1.42, "sheet_bonds_opened": ["Ga–Ga from 2.47 to 5.12 Å", "Ga–S from 2.33 to 4.09 Å"], "sheet_bonds_made": ["Ga–Ga from 3.62 to 2.56 Å", "Ga–Ga from 3.62 to 2.56 Å"], "largest_move_of_a_sheet_atom_A": 2.57, "cell_moment_muB": {"r²SCAN+rVV10": 0.0, "HSE06+rVV10": 0.0, "rev-vdW-DF2": 0.0, "RPBE": 0.0}, "highest_filled_and_lowest_empty_level_from_the_upper_vacuum_eV": {"r²SCAN+rVV10": [-5.6, -3.65], "HSE06+rVV10": [-5.79, -3.51]}, "energy_of_bending_the_sheet_alone_eV": 5.13}, "path": {"about": "From above to below, in r²SCAN+rVV10, without the finer mesh. Energies count from the landing from above, and the images' include the smearing's entropy.", "steps": [{"minimum_eV": 0.0, "height_A": 3.74, "nearest_neighbours_A": {"S": [2.72, 3.16, 3.19], "Ga": [3.02, 3.29]}}, {"hop": "climbed", "top_eV": 0.3, "images_height_A": [3.74, 3.79, 3.8, 3.7, 3.67], "images_eV": [0.0, 0.14, 0.19, 0.3, 0.17], "images_cell_moment_muB": [0, 0, 0, 0, 0]}, {"minimum_eV": 0.17, "height_A": 3.67, "nearest_neighbours_A": {"S": [2.88, 2.9], "Ga": [3.13, 3.14, 3.27]}}, {"hop": "climbed", "top_eV": 1.34, "images_height_A": [3.67, 3.77, 3.8, 3.6, 2.53, 2.36, 3.49, 3.44, 2.31], "images_eV": [0.17, 0.08, 0.06, 0.36, 0.47, 0.47, 0.97, 1.34, 0.5], "images_cell_moment_muB": [0, 0, 0, 0, 0, 0, 0, 0, 0], "its_dips_relaxed": [{"minimum_eV": 0.0, "height_A": 3.74, "nearest_neighbours_A": {"S": [2.72, 3.15, 3.19], "Ga": [3.02, 3.3]}}]}, {"minimum_eV": 0.5, "height_A": 2.31, "nearest_neighbours_A": {"S": [2.81, 2.81], "Ga": [3.18, 3.19, 3.3]}}, {"hop": "not climbed, as it looked far lower than the highest"}, {"minimum_eV": 0.2, "height_A": 2.41, "nearest_neighbours_A": {"S": [2.77, 2.82], "Ga": [3.23, 3.25]}}, {"hop": "not climbed, as it looked far lower than the highest"}, {"minimum_eV": 0.32, "height_A": 2.37, "nearest_neighbours_A": {"S": [2.74, 2.83], "Ga": [3.22, 3.25, 3.35]}}, {"hop": "climbed", "top_eV": 2.18, "images_height_A": [2.37, 2.39, 2.3, 1.17, 0.28, -0.96, -3.25, -4.39, -4.15], "images_eV": [0.32, 0.28, 0.54, 1.24, 2.18, 2.03, 0.82, 0.47, 0.28], "images_cell_moment_muB": [0, 0, 0, 0, 0, 0, 0, 0, 0]}, {"minimum_eV": 0.28, "height_A": -4.15, "nearest_neighbours_A": {"S": [2.75, 2.78, 2.8]}}], "crosses_this_far_from_the_axis_A": 1.4, "higher_paths_tops_eV": [2.84, 3.43]}, "structures": {"about": "Cartesian positions in Å, from r²SCAN+rVV10, of the guest and of 24 of the sheet's atoms about its way.", "cell": [[14.308, 0.0, 0.0], [-7.154, 12.391, 0.0], [0.0, 0.0, 19.0]], "empty": ["Ga -1.56 0.90 1.17", "Ga -1.74 1.00 -1.29", "S 0.00 0.00 -2.47", "S -1.74 2.99 2.26", "S -1.79 3.10 -2.29", "Ga 0.00 -1.80 1.17", "Ga 0.00 -2.01 -1.29", "S 1.72 -3.00 2.26", "S 1.79 -3.10 -2.29", "Ga 1.56 0.90 1.17", "Ga 1.74 1.00 -1.29", "S 3.46 0.01 2.26", "S 3.58 0.00 -2.29", "Ga 0.00 4.12 1.22", "Ga 0.00 4.14 -1.22", "S 1.74 2.99 2.26", "S 1.79 3.10 -2.29", "Ga -5.32 1.03 1.24", "S -3.46 0.01 2.26", "S -3.58 0.00 -2.29", "Ga -3.57 -2.06 1.22", "Ga -3.59 -2.07 -1.22", "S -1.72 -3.00 2.26", "S -1.79 -3.10 -2.29"], "landing_from_above": ["Sr -1.46 -0.11 3.65", "Ga -0.67 0.76 0.87", "Ga -1.57 0.98 -1.34", "S 0.17 -0.02 -2.56", "S -1.66 2.71 2.24", "S -1.76 3.09 -2.32", "Ga -0.25 -1.78 1.09", "Ga 0.04 -2.01 -1.34", "S 1.60 -2.93 2.19", "S 1.82 -3.14 -2.33", "Ga 1.73 1.22 0.94", "Ga 1.98 1.08 -1.47", "S 3.37 0.07 2.19", "S 3.74 -0.04 -2.52", "Ga 0.00 4.05 1.23", "Ga 0.03 4.10 -1.23", "S 1.87 3.15 2.24", "S 1.83 3.22 -2.43", "Ga -5.46 1.01 1.35", "S -3.98 -0.18 2.63", "S -3.53 0.01 -2.18", "Ga -3.74 -2.06 1.34", "Ga -3.58 -2.04 -1.11", "S -1.85 -3.00 2.38", "S -1.84 -3.06 -2.27"], "landing_from_below": ["Sr -1.84 -0.94 -4.03", "Ga -0.81 0.68 1.31", "Ga -1.58 1.03 -0.97", "S 0.13 -0.03 -2.34", "S -1.67 2.91 2.25", "S -1.75 3.01 -2.24", "Ga -0.30 -1.79 1.38", "Ga 0.09 -2.11 -1.09", "S 1.64 -2.98 2.22", "S 1.79 -3.14 -2.37", "Ga 1.60 1.22 1.12", "Ga 2.04 1.17 -1.30", "S 3.40 0.07 2.18", "S 3.67 -0.02 -2.49", "Ga 0.00 4.11 1.23", "Ga 0.05 4.13 -1.23", "S 1.86 3.22 2.27", "S 1.81 3.19 -2.47", "Ga -5.36 0.97 1.36", "S -3.61 -0.02 2.36", "S -3.53 0.01 -2.04", "Ga -3.67 -2.05 1.43", "Ga -3.64 -2.13 -1.02", "S -1.89 -3.17 2.39", "S -1.82 -3.09 -2.24"], "top_of_the_path": ["Sr -1.23 0.71 0.24", "Ga -1.70 0.98 3.74", "Ga -3.40 1.96 -0.99", "S -0.04 0.03 -2.30", "S -1.74 3.04 2.09", "S -1.83 3.25 -2.38", "Ga 0.24 -1.86 1.27", "Ga 0.05 -1.99 -1.26", "S 1.88 -3.12 2.29", "S 1.80 -3.07 -2.32", "Ga 1.73 0.72 1.27", "Ga 1.75 0.96 -1.26", "S 3.64 -0.07 2.29", "S 3.56 -0.03 -2.32", "Ga 0.09 4.10 1.19", "Ga 0.01 4.12 -1.26", "S 1.79 2.93 2.26", "S 1.80 3.06 -2.30", "Ga -5.34 1.00 1.09", "S -3.50 -0.01 2.09", "S -3.73 -0.05 -2.38", "Ga -3.50 -2.13 1.19", "Ga -3.57 -2.07 -1.26", "S -1.64 -3.01 2.26", "S -1.75 -3.09 -2.30"]}, "run_times": ["relaxation with r²SCAN+rVV10 in our DFT code (4 atoms): 8 s on 8 vCPUs (AMD EPYC).", "starting structures, relaxed by the learned potential PET-MAD-S 1.6 (63 atoms): 28 s on 4 vCPUs (AMD EPYC).", "r²SCAN+rVV10 relaxations in our DFT code, with searches for lower electronic states, 32 runs (63 to 64 atoms): 27 to 311 s each on 16 vCPUs (AMD EPYC, AMD EPYC 9755, Intel Xeon).", "a search for resting places and paths, by the learned potential PET-MAD-S 1.6 (64 atoms): 2,285 s on 8 vCPUs (AMD EPYC).", "r²SCAN+rVV10 climbing elastic band in our DFT code, with a search for lower electronic states at its top, 7 runs (64 atoms): 258 to 600 s each on 16 vCPUs (AMD EPYC, Intel Xeon).", "single points in our DFT code, with searches for lower electronic states, by r²SCAN+rVV10, rev-vdW-DF2, RPBE, 5 runs (1 to 64 atoms): 43 to 361 s each on 16 vCPUs (AMD EPYC, AMD EPYC 9755, Intel Xeon).", "HSE06+rVV10 single point in our DFT code, started from r²SCAN+rVV10's, with searches for lower electronic states, 4 runs (1 to 64 atoms): 18 to 28 s each on one H100.", "single points in our DFT code, with searches for lower electronic states, by r²SCAN+rVV10 (63 atoms): 73 s on 16 vCPUs (Intel Xeon).", "HSE06+rVV10 single point in our DFT code, started from r²SCAN+rVV10's, with searches for lower electronic states (63 atoms): 15 s on one H200.", "r²SCAN+rVV10 relaxation of the solid metal in our DFT code (1 atoms): 51 s on 8 vCPUs (AMD EPYC)."]}